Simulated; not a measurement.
{"formula": "SrMg3Au2", "space_group": "P6/mmm", "property": "relaxed structure and formation energy", "method": {"name": "r²SCAN", "program": "dft", "known_error": "On alloys and other crystals with few anions or none in our tests, it missed measured formation enthalpies by 0.05 eV per atom and volumes by 1.5% on average. Its competing phases and elements may have used any of our builds. Put on one zero, their energies agreed within 0.13 meV per atom in nine of ten, but about one magnetic run in fifty ended in another state."}, "notes": ["A learned potential took the relaxation's first steps, and DFT finished it. No distortion of lower symmetry was looked for, except any that an order of spins or orbitals brings, so the crystal may be unstable against one.", "The values with spin–orbit coupling rest on a further run, with no atom moved. All the others leave it out.", "The hull is built from a list of measured and predicted phases of these elements, in the same method. Most of those were relaxed by a learned potential and then loosely by DFT, which in a few left the potential's cell as it was.", "In our tests the cohesive energies of 22 transition metals missed by 0.4 eV per atom on average, and a compound carries its elements' errors in proportion.", "The states at the Fermi level are averaged over about 0.1 eV.", "A label such as Sr1 counts that element's sites, in the structure's order.", "The formation energy is relative to fcc Sr (ferromagnetic in r²SCAN, unlike the real metal; the moments lower that metal by about 8 meV per Sr atom), hcp Mg and fcc Au.", "Our list of phases has no other structure of this formula, so none was compared."], "values": {"formation_energy_eV_per_atom": -0.572, "energy_above_hull_meV_per_atom": 17, "cohesive_energy_eV_per_atom": 2.87, "band_gap_eV": 0.0, "states_at_fermi_level_per_eV_per_atom": 0.44, "unenhanced_sommerfeld_coefficient_mJ_per_K2_per_mol_of_atoms": 1.03, "density_g_per_cm3": 6.63, "volume_Å3_per_atom": 23.16, "magnetic_order": "none", "formation_energy_with_spin_orbit_eV_per_atom": -0.582, "band_gap_with_spin_orbit_eV": 0.0, "states_at_fermi_level_with_spin_orbit_per_eV_per_atom": 0.46, "dimensions_of_bonding": 3, "is_polar": false, "nearest_neighbours_Å": {"Mg–Au": 2.81, "Sr–Au": 3.4}, "neighbours": {"Sr1": "6 Au at 3.45 Å, 12 Mg at 3.80 Å and 2 Sr at 4.43 Å", "Sr2": "6 Au at 3.40 Å and 12 Mg (6 at 3.69 and 6 at 3.74 Å)", "Mg1": "4 Au at 2.82 Å, 4 Mg at 3.07 Å and 4 Sr at 3.74 Å", "Mg2": "4 Au at 2.81 Å, 4 Mg (2 at 3.07 and 2 at 3.08 Å) and 4 Sr (2 at 3.69 and 2 at 3.80 Å)", "Au": "6 Mg (4 at 2.81 and 2 at 2.82 Å), 3 Sr (2 at 3.40 and 1 at 3.45 Å) and 2 Au at 3.45 Å"}, "lowest_mixture_of_other_formulas": [{"formula": "Sr2Mg4Au3", "space_group": "P-62m", "share_of_atoms": 0.562, "formation_energy_eV_per_atom": -0.606, "structure_is_by_analogy": true}, {"formula": "Sr2Mg12Au7", "space_group": "P-6", "share_of_atoms": 0.438, "formation_energy_eV_per_atom": -0.567, "structure_is_from": "Alexandria"}], "energy_above_that_mixture_meV_per_atom": 17}, "structure": {"cell": {"a": 10.429, "c": 4.427}, "sites": [["Sr", "1a", 0, 0, 0], ["Sr", "2d", "1/3", "2/3", 0.5], ["Mg", "3f", 0.5, 0, 0], ["Mg", "6k", 0.2956, 0, 0.5], ["Au", "6l", 0.1908, 0.3816, 0]], "relaxed_in": "r²SCAN", "before_relaxation": {"source": "a calculated one from the Alexandria database", "space_group": "P6/mmm", "cell": {"a": 10.486, "c": 4.471}, "sites": [["Sr", "1a", 0, 0, 0], ["Sr", "2d", "1/3", "2/3", 0.5], ["Mg", "3f", 0.5, 0, 0], ["Mg", "6k", 0.2948, 0, 0.5], ["Au", "6l", 0.1911, 0.3822, 0]]}}, "notes_on_the_results": {"notes": ["The relaxed crystal is itself among the listed phases, one from Alexandria.", "No lower state came from starting with parallel spins."]}, "run_times": {"relaxation_and_ground_state": ["The learned potential PET-MAD, first guess at the structure, which DFT may not use (18 atoms): 9 s on 4 vCPUs (Intel Xeon).", "r²SCAN single point, 2 runs (18 atoms): 18 s (128 k-points, light settings) and 43 s (45 k-points, spin-polarised) on 4 vCPUs (AMD EPYC).", "r²SCAN single point, 3 runs (18 atoms): from 11 s (300 k-points) to 18 s (128 k-points, spin-polarised, light settings) on 16 vCPUs (AMD EPYC), summing to 43 s.", "r²SCAN relaxation, 2 runs (18 atoms, 5 steps): 16 s (144 k-points) and 22 s (300 k-points) on 16 vCPUs (AMD EPYC).", "r²SCAN single point with band energies (18 atoms, 144 k-points, bands at 88 k-points): 22 s on 16 vCPUs (AMD EPYC).", "r²SCAN single point with density of states (18 atoms, 63 k-points, 504-point k-mesh for the density of states): 14 s on 16 vCPUs (AMD EPYC).", "r²SCAN+SOC single point with density of states (18 atoms, 63 k-points, 504-point k-mesh for the density of states): 44 s on 16 vCPUs (AMD EPYC).", "Together these used 48 vCPU-minutes."]}}